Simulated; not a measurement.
{"formula": "Zn3B7O13Cl", "space_group": "R3c", "property": "infrared spectrum", "method": {"name": "r²SCAN, from the harmonic vibrations at Γ and the Born charges", "program": "dft", "known_error": "In our tests of r²SCAN on 200 measured infrared and Raman lines of 41 crystals, half of the frequencies were within 1.6% and nine in ten within 7%, soft ones worst, but no intensity was compared with a measurement."}, "notes": ["By symmetry, the optical modes are 23A1 + 47E, seen in both Raman and infrared spectra; and 24A2, seen in neither.", "Only a few kinds of bond are examined in naming a mode's motion, so it may also stretch others.", "The lines are at their harmonic, transverse frequencies. Stability away from Γ wasn't calculated. Intensities are areas, averaged over directions and for a mole of the formula as it's written. A relative one has the largest as 100, and is null where symmetry forbids the line. Brackets give the direction of the field that is absorbed. Only the main shares of the kinetic energy are given.", "The remaining notes are on the crystal's structure and ground state.", "The gap in r²SCAN is typically 20 to 30% too narrow, by our tests."], "structure": {"cell": {"a": 8.532, "c": 20.976}, "sites": [["Zn", "18b", 0.041, 0.5198, 0], ["B", "6a", 0, 0, 0.1094], ["B", "18b", 0.0042, 0.5017, 0.2564], ["B", "18b", 0.102, 0.2043, 0.4781], ["O", "6a", 0, 0, 0.4955], ["O", "18b", -0.0005, 0.16, 0.612], ["O", "18b", 0.023, 0.2213, 0.9187], ["O", "18b", 0.0261, 0.4373, 0.6947], ["O", "18b", 0.0704, 0.3755, 0.1371], ["Cl", "6a", 0, 0, 0.2747]], "relaxed_in": "r²SCAN", "starting_structure": "a calculated one from the Materials Project"}, "values": {"infrared_active_lines": 70, "strongest_line_cm-1": 996, "its_intensity_km_per_mol": 2677, "total_intensity_km_per_mol": 20632, "highest_polar_longitudinal_frequency_cm-1": 1415, "lines": [{"frequency_cm-1": 91, "symmetry": "E (⊥ c)", "relative_intensity": 0, "raman_active": true, "kinetic_energy": "Zn 88%"}, {"frequency_cm-1": 108, "symmetry": "E (⊥ c)", "relative_intensity": 3, "raman_active": true, "kinetic_energy": "Zn 92%"}, {"frequency_cm-1": 123, "symmetry": "A2", "relative_intensity": null, "raman_active": false, "kinetic_energy": "Cl 52%, Zn 44%"}, {"frequency_cm-1": 132, "symmetry": "A1 (∥ c)", "relative_intensity": 0, "raman_active": true, "kinetic_energy": "Zn 74%"}, {"frequency_cm-1": 147, "symmetry": "E (⊥ c)", "relative_intensity": 0, "raman_active": true, "kinetic_energy": "Zn 80%"}, {"frequency_cm-1": 154, "symmetry": "A2", "relative_intensity": null, "raman_active": false, "kinetic_energy": "Zn 91%"}, {"frequency_cm-1": 158, "symmetry": "E (⊥ c)", "relative_intensity": 0, "raman_active": true, "kinetic_energy": "Zn 61%, O 29%"}, {"frequency_cm-1": 163, "symmetry": "A1 (∥ c)", "relative_intensity": 0, "raman_active": true, "kinetic_energy": "Zn 86%"}, {"frequency_cm-1": 170, "symmetry": "E (⊥ c)", "relative_intensity": 1, "raman_active": true, "kinetic_energy": "Zn 61%, Cl 29%"}, {"frequency_cm-1": 171, "symmetry": "A1 (∥ c)", "relative_intensity": 3, "raman_active": true, "kinetic_energy": "Cl 66%, Zn 27%"}, {"frequency_cm-1": 180, "symmetry": "E (⊥ c)", "relative_intensity": 13, "raman_active": true, "kinetic_energy": "Cl 82%, Zn 16%"}, {"frequency_cm-1": 185, "symmetry": "A2", "relative_intensity": null, "raman_active": false, "kinetic_energy": "Zn 78%"}, {"frequency_cm-1": 187, "symmetry": "E (⊥ c)", "relative_intensity": 0, "raman_active": true, "kinetic_energy": "Zn 50%, Cl 44%"}, {"frequency_cm-1": 189, "symmetry": "A1 (∥ c)", "relative_intensity": 0, "raman_active": true, "kinetic_energy": "O 80%, B 17%"}, {"frequency_cm-1": 200, "symmetry": "A2", "relative_intensity": null, "raman_active": false, "kinetic_energy": "Zn 54%, Cl 45%"}, {"frequency_cm-1": 200, "symmetry": "E (⊥ c)", "relative_intensity": 12, "raman_active": true, "kinetic_energy": "Zn 42%, O 39%"}, {"frequency_cm-1": 207, "symmetry": "E (⊥ c)", "relative_intensity": 5, "raman_active": true, "kinetic_energy": "O 52%, Zn 35%"}, {"frequency_cm-1": 211, "symmetry": "A1 (∥ c)", "relative_intensity": 10, "raman_active": true, "kinetic_energy": "Zn 50%, O 38%"}, {"frequency_cm-1": 219, "symmetry": "E (⊥ c)", "relative_intensity": 0, "raman_active": true, "kinetic_energy": "O 74%, B 17%"}, {"frequency_cm-1": 235, "symmetry": "A1 (∥ c)", "relative_intensity": 0, "raman_active": true, "kinetic_energy": "O 58%, Zn 19%, B 18%"}, {"frequency_cm-1": 236, "symmetry": "A2", "relative_intensity": null, "raman_active": false, "kinetic_energy": "O 67%, B 19%"}, {"frequency_cm-1": 249, "symmetry": "E (⊥ c)", "relative_intensity": 1, "raman_active": true, "kinetic_energy": "O 80%"}, {"frequency_cm-1": 293, "symmetry": "A2", "relative_intensity": null, "raman_active": false, "kinetic_energy": "O 85%"}, {"frequency_cm-1": 301, "symmetry": "E (⊥ c)", "relative_intensity": 0, "raman_active": true, "kinetic_energy": "O 81%"}, {"frequency_cm-1": 318, "symmetry": "A2", "relative_intensity": null, "raman_active": false, "kinetic_energy": "O 84%"}, {"frequency_cm-1": 341, "symmetry": "E (⊥ c)", "relative_intensity": 0, "raman_active": true, "kinetic_energy": "O 89%"}, {"frequency_cm-1": 355, "symmetry": "E (⊥ c)", "relative_intensity": 0, "raman_active": true, "kinetic_energy": "O 89%"}, {"frequency_cm-1": 356, "symmetry": "A1 (∥ c)", "relative_intensity": 0, "raman_active": true, "kinetic_energy": "O 88%"}, {"frequency_cm-1": 371, "symmetry": "E (⊥ c)", "relative_intensity": 0, "raman_active": true, "kinetic_energy": "O 83%, B 16%"}, {"frequency_cm-1": 376, "symmetry": "A2", "relative_intensity": null, "raman_active": false, "kinetic_energy": "O 85%"}, {"frequency_cm-1": 389, "symmetry": "A1 (∥ c)", "relative_intensity": 0, "raman_active": true, "kinetic_energy": "O 92%"}, {"frequency_cm-1": 399, "symmetry": "E (⊥ c)", "relative_intensity": 0, "raman_active": true, "kinetic_energy": "O 89%"}, {"frequency_cm-1": 433, "symmetry": "E (⊥ c)", "relative_intensity": 2, "raman_active": true, "kinetic_energy": "O 90%"}, {"frequency_cm-1": 445, "symmetry": "A2", "relative_intensity": null, "raman_active": false, "kinetic_energy": "O 83%, B 16%"}, {"frequency_cm-1": 453, "symmetry": "A1 (∥ c)", "relative_intensity": 2, "raman_active": true, "kinetic_energy": "O 88%"}, {"frequency_cm-1": 460, "symmetry": "E (⊥ c)", "relative_intensity": 0, "raman_active": true, "kinetic_energy": "O 83%, B 16%"}, {"frequency_cm-1": 466, "symmetry": "E (⊥ c)", "relative_intensity": 0, "raman_active": true, "kinetic_energy": "O 84%, B 16%"}, {"frequency_cm-1": 495, "symmetry": "A2", "relative_intensity": null, "raman_active": false, "kinetic_energy": "O 82%, B 16%"}, {"frequency_cm-1": 496, "symmetry": "E (⊥ c)", "relative_intensity": 0, "raman_active": true, "kinetic_energy": "O 82%, B 17%"}, {"frequency_cm-1": 522, "symmetry": "E (⊥ c)", "relative_intensity": 0, "raman_active": true, "kinetic_energy": "O 81%, B 18%"}, {"frequency_cm-1": 523, "symmetry": "A2", "relative_intensity": null, "raman_active": false, "kinetic_energy": "O 69%, B 30%"}, {"frequency_cm-1": 532, "symmetry": "A1 (∥ c)", "relative_intensity": 2, "raman_active": true, "kinetic_energy": "O 77%, B 22%"}, {"frequency_cm-1": 539, "symmetry": "A2", "relative_intensity": null, "raman_active": false, "kinetic_energy": "O 80%, B 18%"}, {"frequency_cm-1": 552, "symmetry": "A1 (∥ c)", "relative_intensity": 2, "raman_active": true, "kinetic_energy": "O 73%, B 27%"}, {"frequency_cm-1": 560, "symmetry": "E (⊥ c)", "relative_intensity": 3, "raman_active": true, "kinetic_energy": "O 72%, B 27%"}, {"frequency_cm-1": 576, "symmetry": "A2", "relative_intensity": null, "raman_active": false, "kinetic_energy": "O 65%, B 35%"}, {"frequency_cm-1": 583, "symmetry": "E (⊥ c)", "relative_intensity": 1, "raman_active": true, "kinetic_energy": "O 60%, B 40%"}, {"frequency_cm-1": 604, "symmetry": "E (⊥ c)", "relative_intensity": 0, "raman_active": true, "kinetic_energy": "O 79%, B 20%"}, {"frequency_cm-1": 612, "symmetry": "E (⊥ c)", "relative_intensity": 6, "raman_active": true, "kinetic_energy": "O 67%, B 33%"}, {"frequency_cm-1": 622, "symmetry": "A2", "relative_intensity": null, "raman_active": false, "kinetic_energy": "O 60%, B 40%"}, {"frequency_cm-1": 627, "symmetry": "A1 (∥ c)", "relative_intensity": 7, "raman_active": true, "kinetic_energy": "O 64%, B 36%"}, {"frequency_cm-1": 627, "symmetry": "E (⊥ c)", "relative_intensity": 2, "raman_active": true, "kinetic_energy": "O 52%, B 47%"}, {"frequency_cm-1": 646, "symmetry": "A1 (∥ c)", "relative_intensity": 1, "raman_active": true, "kinetic_energy": "O 69%, B 30%"}, {"frequency_cm-1": 664, "symmetry": "E (⊥ c)", "relative_intensity": 14, "raman_active": true, "kinetic_energy": "B 62%, O 37%"}, {"frequency_cm-1": 671, "symmetry": "A1 (∥ c)", "relative_intensity": 0, "raman_active": true, "kinetic_energy": "O 75%, B 25%"}, {"frequency_cm-1": 678, "symmetry": "A2", "relative_intensity": null, "raman_active": false, "kinetic_energy": "O 75%, B 25%"}, {"frequency_cm-1": 708, "symmetry": "E (⊥ c)", "relative_intensity": 19, "raman_active": true, "kinetic_energy": "O 86%"}, {"frequency_cm-1": 725, "symmetry": "E (⊥ c)", "relative_intensity": 6, "raman_active": true, "kinetic_energy": "O 84%, B 16%"}, {"frequency_cm-1": 740, "symmetry": "A2", "relative_intensity": null, "raman_active": false, "kinetic_energy": "O 71%, B 29%"}, {"frequency_cm-1": 750, "symmetry": "E (⊥ c)", "relative_intensity": 0, "raman_active": true, "kinetic_energy": "O 71%, B 29%", "motion": "stretches B–O"}, {"frequency_cm-1": 764, "symmetry": "A2", "relative_intensity": null, "raman_active": false, "kinetic_energy": "O 75%, B 24%"}, {"frequency_cm-1": 793, "symmetry": "A1 (∥ c)", "relative_intensity": 2, "raman_active": true, "kinetic_energy": "O 83%, B 17%"}, {"frequency_cm-1": 795, "symmetry": "E (⊥ c)", "relative_intensity": 3, "raman_active": true, "kinetic_energy": "O 87%"}, {"frequency_cm-1": 801, "symmetry": "E (⊥ c)", "relative_intensity": 3, "raman_active": true, "kinetic_energy": "O 88%"}, {"frequency_cm-1": 851, "symmetry": "A1 (∥ c)", "relative_intensity": 15, "raman_active": true, "kinetic_energy": "O 57%, B 43%"}, {"frequency_cm-1": 858, "symmetry": "E (⊥ c)", "relative_intensity": 2, "raman_active": true, "kinetic_energy": "O 83%, B 17%"}, {"frequency_cm-1": 883, "symmetry": "E (⊥ c)", "relative_intensity": 61, "raman_active": true, "kinetic_energy": "O 73%, B 27%"}, {"frequency_cm-1": 910, "symmetry": "E (⊥ c)", "relative_intensity": 67, "raman_active": true, "kinetic_energy": "B 64%, O 36%", "motion": "stretches B–O"}, {"frequency_cm-1": 934, "symmetry": "E (⊥ c)", "relative_intensity": 55, "raman_active": true, "kinetic_energy": "B 55%, O 45%", "motion": "stretches B–O"}, {"frequency_cm-1": 943, "symmetry": "A1 (∥ c)", "relative_intensity": 0, "raman_active": true, "kinetic_energy": "O 59%, B 41%", "motion": "stretches B–O"}, {"frequency_cm-1": 946, "symmetry": "E (⊥ c)", "relative_intensity": 28, "raman_active": true, "kinetic_energy": "O 63%, B 37%", "motion": "stretches B–O"}, {"frequency_cm-1": 948, "symmetry": "A2", "relative_intensity": null, "raman_active": false, "kinetic_energy": "B 60%, O 40%", "motion": "stretches B–O"}, {"frequency_cm-1": 956, "symmetry": "A2", "relative_intensity": null, "raman_active": false, "kinetic_energy": "B 51%, O 49%", "motion": "stretches B–O"}, {"frequency_cm-1": 959, "symmetry": "A1 (∥ c)", "relative_intensity": 55, "raman_active": true, "kinetic_energy": "B 51%, O 49%", "motion": "stretches B–O"}, {"frequency_cm-1": 979, "symmetry": "E (⊥ c)", "relative_intensity": 31, "raman_active": true, "kinetic_energy": "O 63%, B 37%", "motion": "stretches B–O"}, {"frequency_cm-1": 994, "symmetry": "E (⊥ c)", "relative_intensity": 69, "raman_active": true, "kinetic_energy": "B 53%, O 47%", "motion": "stretches B–O"}, {"frequency_cm-1": 996, "symmetry": "A1 (∥ c)", "relative_intensity": 100, "raman_active": true, "kinetic_energy": "B 63%, O 37%", "motion": "stretches B–O"}, {"frequency_cm-1": 1017, "symmetry": "A1 (∥ c)", "relative_intensity": 12, "raman_active": true, "kinetic_energy": "B 54%, O 46%", "motion": "stretches B–O"}, {"frequency_cm-1": 1019, "symmetry": "A2", "relative_intensity": null, "raman_active": false, "kinetic_energy": "O 64%, B 36%", "motion": "stretches B–O"}, {"frequency_cm-1": 1057, "symmetry": "A2", "relative_intensity": null, "raman_active": false, "kinetic_energy": "B 57%, O 43%", "motion": "stretches B–O"}, {"frequency_cm-1": 1059, "symmetry": "A1 (∥ c)", "relative_intensity": 1, "raman_active": true, "kinetic_energy": "B 82%, O 18%", "motion": "stretches B–O"}, {"frequency_cm-1": 1059, "symmetry": "E (⊥ c)", "relative_intensity": 8, "raman_active": true, "kinetic_energy": "B 75%, O 25%", "motion": "stretches B–O"}, {"frequency_cm-1": 1073, "symmetry": "E (⊥ c)", "relative_intensity": 6, "raman_active": true, "kinetic_energy": "B 79%, O 21%", "motion": "stretches B–O"}, {"frequency_cm-1": 1078, "symmetry": "E (⊥ c)", "relative_intensity": 0, "raman_active": true, "kinetic_energy": "B 64%, O 35%", "motion": "stretches B–O"}, {"frequency_cm-1": 1081, "symmetry": "A1 (∥ c)", "relative_intensity": 3, "raman_active": true, "kinetic_energy": "O 55%, B 45%", "motion": "stretches B–O"}, {"frequency_cm-1": 1125, "symmetry": "A2", "relative_intensity": null, "raman_active": false, "kinetic_energy": "B 72%, O 28%", "motion": "stretches B–O"}, {"frequency_cm-1": 1125, "symmetry": "E (⊥ c)", "relative_intensity": 0, "raman_active": true, "kinetic_energy": "B 70%, O 30%", "motion": "stretches B–O"}, {"frequency_cm-1": 1137, "symmetry": "A1 (∥ c)", "relative_intensity": 16, "raman_active": true, "kinetic_energy": "B 68%, O 31%", "motion": "stretches B–O"}, {"frequency_cm-1": 1169, "symmetry": "E (⊥ c)", "relative_intensity": 16, "raman_active": true, "kinetic_energy": "B 82%, O 18%", "motion": "stretches B–O"}, {"frequency_cm-1": 1182, "symmetry": "A2", "relative_intensity": null, "raman_active": false, "kinetic_energy": "B 57%, O 43%", "motion": "stretches B–O"}, {"frequency_cm-1": 1191, "symmetry": "E (⊥ c)", "relative_intensity": 37, "raman_active": true, "kinetic_energy": "B 73%, O 27%", "motion": "stretches B–O"}, {"frequency_cm-1": 1197, "symmetry": "A2", "relative_intensity": null, "raman_active": false, "kinetic_energy": "B 72%, O 28%", "motion": "stretches B–O"}, {"frequency_cm-1": 1378, "symmetry": "E (⊥ c)", "relative_intensity": 59, "raman_active": true, "kinetic_energy": "B 73%, O 27%", "motion": "stretches B–O"}, {"frequency_cm-1": 1389, "symmetry": "E (⊥ c)", "relative_intensity": 0, "raman_active": true, "kinetic_energy": "B 73%, O 27%", "motion": "stretches B–O"}]}, "ground_state": {"method": "r²SCAN", "program": "dft", "energy_above_hull_meV_per_atom": 0, "magnetic_order": "none"}, "notes_on_the_results": {"notes": ["The Born charges, as means over directions and each element's atoms, are 2.33 for Zn, 2.46 for B, −1.78 for O and −1.10 for Cl. A line's dipole needn't follow from the mean Born charges, since their principal values run from 1.58 to 2.79 for B and from −2.53 to −0.93 for O."]}, "run_times": {"this_property": ["r²SCAN DFPT Γ-point phonons, permittivity and Born charges with their ground state (48 atoms, 3×3×3 k-mesh, further k-points of its own for the field's response): 3.5 min on 16 vCPUs (Intel Xeon)."]}}